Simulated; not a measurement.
{"formula": "TaPdGa", "space_group": "I4mm", "property": "optical response and colour of a metal", "method": {"name": "r²SCAN", "program": "dft", "known_error": "In our tests on 21 metals, its reflectance near 633 nm missed the measured one by 4 percentage points in the median, but by 19 to 28 in copper, TiN and AuAl₂, and in an earlier test by 38 in VN."}, "notes": ["The spectrum is that of independent particles, without local fields or spin–orbit coupling. The free electrons' damping isn't calculated, but taken as 0.1 eV. The transitions between bands are smeared by 0.1 eV, and their lifetimes, which would smooth peaks and dips, are left out.", "A reflectance is a flat surface's at normal incidence, and the colour is that of its mirror reflection in daylight. They and ε are means over polarisations. The film is free-standing and has that mean ε, and the sunlight is AM1.5G. The sphere is far smaller than the wavelength, and a value for a range is a mean over photon energy.", "The lowest plasmon is taken as the first energy at which ε₁ rises through zero with an ε₂ under 2, or under 5 if that zero is sharp. The strongest peak of energy loss can lie far higher. Over 8 eV ε₁ often grazes zero, so the plasmon can be many eV wide, and another zero could have counted. Its energy hasn't been tested against measurement."], "values": {"unscreened_plasma_energy_of_free_electrons_eV": 4.45, "least_unscreened_plasma_energy_over_polarisations_eV": 3.89, "polarisation_of_plasmon_and_onset": "across c", "lowest_plasmon_eV": 17.32, "interband_onset_eV": 0.46, "reflectance_percent": {"450 nm": 48, "550 nm": 52, "633 nm": 49, "650 nm": 48}, "permittivity_at_633_nm": {"ε1": 7.1, "ε2": 19}, "interband_ε2": {"0.5 eV": 2.0, "0.75 eV": 25, "1 eV": 35, "1.25 eV": 32, "1.5 eV": 30, "2 eV": 20, "3 eV": 17, "5 eV": 13}, "colour_CIELAB": {"L*": 77, "a*": -2, "b*": 3, "C*": 3}, "sunlight_absorbed_by_an_opaque_piece_percent": 45, "daylight_through_a_10_nm_film_percent": 21, "width_of_hyperbolic_range_eV": 0.0, "absorption_of_a_small_sphere_in_water_um2_per_um3": {"400 to 700 nm": 12, "700 to 1350 nm": 4.4}, "mean_interband_ε2_from_800_to_2500_nm": 27}, "structure": {"cell": {"a": 2.9, "c": 11.016}, "sites": [["Ta", "2a", 0, 0, 0], ["Pd", "2a", 0, 0, 0.3185], ["Ga", "2a", 0, 0, 0.6699]], "relaxed_in": "r²SCAN", "starting_structure": "a calculated one from the Alexandria database"}, "ground_state": {"method": "r²SCAN", "program": "dft", "energy_above_hull_meV_per_atom": 74, "magnetic_order": "none"}, "notes_on_the_results": {"notes": ["The free electrons' plasma energy is 4.45 eV (4.7 across c and 3.9 along c). The plasmon is given for light polarised across c, where the crystal conducts best. That polarisation's ε₁ first rises through zero at 0.62 eV, but with an ε₂ of 25 that is too damped to count as a plasmon. The lowest zero that is sharp, or has little loss, is the plasmon at 17.32 eV.", "Up to 8 eV, the mean ε₂ of the transitions between bands has a local peak of 35 at 1.0 eV. For light polarised across c, the ε₂ of the transitions between bands first reaches 1 at 0.46 eV. A clear window, in which it stays under 1 just above the plasmon, is looked for only where the plasmon lies under 5 eV.", "At 633 nm, depending on the polarisation, it reflects 50% across c and 45% along c, a contrast of 5 points.", "The absorption of a small sphere of it in water has no strong, clear peak between 0.5 and 5 eV, but rises to 40 μm² per μm³ by 5 eV. The sphere's plasmon needs ε₁ near −3.5 and a small ε₂.", "From 4.04 eV to 5.57 eV, ε₁ is negative for one polarisation and positive for another, and that is the widest of several such stretches. But to count as hyperbolic it has to be larger in size than ε₂ in both, and no such range is 0.05 eV wide. Within that stretch it comes nearest at 5.40 eV, where ε is −3.9 + 10i across c and 3.5 + 14i along c."]}, "run_times": {"this_property": ["r²SCAN single point with independent-particle optics (3 atoms, 1,600 k-points, 48 bands, k·p interpolation between the k-points): 41 s on 4 vCPUs (AMD EPYC)."]}}